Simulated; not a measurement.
{"formula": "NaMgInCl6", "space_group": "P-31c", "property": "band gap", "method": {"name": "HSE06, without phonons or spin–orbit coupling, but for the values that name the coupling", "program": "dft"}, "notes": ["Coordinates of k are in the reciprocal axes of the conventional cell."], "values": {"band_gap_eV": 5.2, "gap_type": "direct", "valence_top_at": "Γ", "conduction_bottom_at": "Γ", "least_direct_gap_eV": 5.2, "band_gap_with_spin_orbit_eV": 5.2}, "structure": {"cell": {"a": 6.422, "c": 12.085}, "sites": [["Na", "2b", 0, 0, 0], ["Mg", "2c", "1/3", "2/3", 0.25], ["In", "2d", "2/3", "1/3", 0.25], ["Cl", "12i", 0.0032, 0.3585, 0.1322]], "relaxed_in": "r²SCAN+rVV10", "starting_structure": "a calculated one from the Alexandria database"}, "ground_state": {"method": "r²SCAN+rVV10", "program": "dft", "energy_above_hull_meV_per_atom": 0, "band_gap_eV": 4.37, "magnetic_order": "none"}, "notes_on_the_results": {"notes": ["The valence bands are as high at a point near k = (0.21, 0, 0), to within 0.01 eV.", "Spin–orbit coupling doesn't change the gap in r²SCAN on this structure, and so is taken not to change HSE06's."], "on_the_method": {"known_error": "In our tests on ten ionic halides to which it gave 4 to 6 eV, HSE06 was 1.1 to 2.6 eV narrower than the measured band gap."}}, "run_times": {"this_property": ["HSE06 single point with band energies (18 atoms, 18 k-points, bands at 5 k-points): 16 s on 16 vCPUs (AMD EPYC).", "r²SCAN single point, 2 runs (18 atoms): 5 s (32 k-points) and 7 s (108 k-points) on 4 vCPUs (AMD EPYC).", "r²SCAN single point with band energies, 2 runs (18 atoms, 32 k-points): 5 s (bands at 35 k-points) and 10 s (bands at 30 k-points) on 16 vCPUs.", "r²SCAN+SOC single point with band energies (18 atoms, 32 k-points, with a search for the band edges over many further k-points): 18 s on 16 vCPUs (Intel Xeon).", "Together these used 14 vCPU-minutes.", "Of these, the runs added for a study of the band edges with spin–orbit coupling (methods run: r²SCAN, r²SCAN+SOC) used 9.6 vCPU-minutes.", "A calculation may also rest on runs that weren't added for it."]}}